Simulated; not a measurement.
{"formula": "GdB12", "space_group": "Fm-3m", "property": "surface energy and work function", "of": {"face": "(1 1 0)", "terminations": ["5 B, with 5 B at 0.88 Å beneath it as cut", "GdB2, with 5 B at 0.89 Å beneath it as cut"]}, "method": {"name": "r²SCAN on a slab", "program": "dft", "known_error": "In our r²SCAN tests on four faces of Fe and Ni, work functions were 0.25 to 1.0 eV too low, and Fe's mean surface energy matched measurement; other magnets' are untested."}, "notes": ["The slab was started in the crystal's magnetic order, and no other was tried at the face.", "The surface stress is rough: in our test on one face of a metal, it went from 0.8 to 1.9 N/m with the mesh and the thickness.", "The moments are sizes, for each element's outermost atoms, however deep those lie. Each is within a sphere whose radius is about 0.4 of its atom's shortest bond, so a change in that bond at the face changes the value by that alone.", "The slab's two sides differ, so its energy and stress are their means, and any pair of numbers is in the order of the terminations.", "The slab is bare and stoichiometric. A learned potential (PET-OMat, with Tb for Gd) chose its cut and starting positions, from which r²SCAN relaxed it, with its middle held. A reconstruction may have been missed, and no other thickness was tried.", "The remaining notes are on the crystal's structure and ground state.", "r²SCAN can choose the wrong magnetic order in a metal."], "values": {"mean_surface_energy_J_per_m2": 2.93, "work_function_eV": [5.38, 3.43], "mean_tensile_surface_stress_averaged_over_directions_N_per_m": 1.9, "outer_atoms_move_out_from_slab_middle_A": [{"B": {"least": -0.4, "greatest": -0.05}}, {"B": -0.04, "Gd": -0.07}], "moment_within_spheres_of_topmost_atoms_μB": [{"Gd": 6.9}, {"Gd": 6.98}], "their_moment_within_spheres_in_the_crystal_μB": [{"Gd": 6.96}, {"Gd": 6.96}]}, "structure": {"cell": {"a": 7.509}, "sites": [["Gd", "4a", 0, 0, 0], ["B", "48i", 0.5, 0.1688, 0.1688]], "relaxed_in": "r²SCAN", "starting_structure": "a calculated one from the Materials Project", "slab": {"atoms": 104, "thickness_A": 10.6, "surface_cell": {"a": 9.2, "b": 9.2, "gamma": 109.5}}}, "ground_state": {"method": "r²SCAN", "program": "dft", "energy_above_hull_meV_per_atom": 14, "magnetic_order": "antiferromagnetic"}, "notes_on_the_results": {"notes": ["Relaxing forms new B–B bonds of 1.77 Å in place of severed ones.", "The cut breaks 35.1 Gd–B (2.79 Å) and 22.6 B–B (1.73 to 1.79 Å) bonds per nm², for the two new faces together.", "Another cut of this face gives 2.92 J/m²."]}, "run_times": {"this_property": ["The learned potential PET-OMat, first guess at the structure, which DFT may not use (26 atoms): 10 s on 4 vCPUs (AMD EPYC).", "The learned potential PET-OMat, screening and relaxations of candidate slabs, 6 runs: from 8 s (at most 96 atoms) to 6.5 min (at most 200 atoms, 3 faces) on 16 vCPUs (AMD EPYC), summing to 15 min.", "r²SCAN relaxation in a fixed cell, 4 runs (spin-polarised, cell with vacuum): from 43 s (52 atoms, 49 k-points, 6 steps) to 9.0 min (104 atoms, 16 k-points, 15 steps) on 16 vCPUs, summing to 19 min.", "r²SCAN single point, 7 runs (spin-polarised): from 17 s (26 atoms, 968 k-points) to 6.7 min (104 atoms, 36 k-points, cell with vacuum) on 16 vCPUs, summing to 21 min.", "Together these used 15 vCPU-hours.", "These runs were for 4 cuts of its faces together."]}}